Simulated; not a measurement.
{"formula": "PbTiO3", "space_group": "P4mm", "property": "point defect", "of": {"defect": "interstitial Co"}, "method": {"name": "DD-RSH-CAM supercell at one k-point, with the atoms relaxed from where r²SCAN left them after a search in PBEsol, and corrected for its size", "program": "VASP 6.6.1, with our DFT code for the band gap and the permittivities, and pydefect 0.10.1 for the correction", "known_error": "Only four levels of V to Ni in semiconductors were checked, which were 0.5 eV from measured ones on average and up to 1.2; those tests had no relaxation in the hybrid. This method failed a later check on impurities of many sorts, though it would have passed without the cases in Ge. It missed 6 of 24 measured levels, and we allowed at most a fifth. With each missed one put at a band edge, it was off by 19% of the gap on average, and a guess of mid-gap by 28%. That leaves out 82 more, which it hadn't settled or hadn't been run for. Of the 17 in hosts other than Ge it missed 3, and was off by 14%, against that guess's 25%."}, "notes": ["Charges from +4 to +1 were calculated, in a supercell of 60 atoms whose images lie 9.7 Å apart. There, at one mean-value k-point, away from Γ, VASP relaxed 22 defect structures with PBEsol, and then, with r²SCAN, the best at each charge that the defect held. A relaxation stops, often at its first step in the second functional, once it is predicted to gain under 4 meV more in the first or 8 meV in the second, and that gain is counted. One that runs out of steps may have up to 50 meV left. The size correction (after Kumagai and Oba) uses a static permittivity of 17 to 52 by axis.", "VASP then relaxed the perfect cell and four of the defect's structures in DD-RSH-CAM, on the same lattice. The perfect cell's atoms moved by up to 0.04 Å, which gained 0.24 eV, and the defect's structures were given the same moves beforehand. The valence-band top is the perfect cell's highest level, moved by r²SCAN's step from its k-point to the true top. The gap of 3.85 eV is DD-RSH-CAM's by our DFT code on r²SCAN's structure, plus the 0.08 eV by which relaxing widened it at the cell's k-point. These values leave out spin–orbit coupling, which narrows the ground state's gap by 0.02 eV. DD-RSH-CAM's share of exact exchange falls from 100% at short range to 17% at long range, which is the inverse of the crystal's electronic permittivity, and is half way between at 0.3 Å. Where a band edge is made of d levels whose shell isn't full, DD-RSH-CAM's gap can be far too wide: by 1 to 3 eV in the monoxides from MnO to NiO (Liu et al., 2020, J. Phys.: Condens. Matter 32, 015502). In our tests it is 0.7 eV too wide in TiO₂, whose shell is empty, and in LiCoO₂, whose cobalt has no moment, it is 6.5 eV where HSE06 gives 4.2.", "Only its likeliest places were calculated, so a lower one may have been missed. Only the nearest neighbours are listed, so longer bonds may be left out.", "The remaining notes are on the crystal's structure and ground state.", "The gap in r²SCAN is typically 20 to 30% too narrow, by our tests."], "caution": "Some of these results are doubtful; see the notes after them.", "structure": {"cell": {"a": 3.842, "c": 4.486}, "sites": [["Pb", "1a", 0, 0, 0], ["Ti", "1b", 0.5, 0.5, 0.4515], ["O", "1b", 0.5, 0.5, 0.8397], ["O", "2c", 0.5, 0, 0.3486]], "relaxed_in": "r²SCAN", "starting_structure": "a measured one from the Crystallography Open Database"}, "values": {"stable_charges": null, "transition_levels": null}, "ground_state": {"method": "r²SCAN", "program": "our DFT code", "energy_above_hull_meV_per_atom": 0, "magnetic_order": "none"}, "notes_on_the_results": {"notes": ["The defect's levels aren't settled, since at a charge of +1 a run didn't finish or didn't settle. The study goes on without counting those runs of the defect, so none of the numbers below is settled.", "As the Fermi level rises through the gap, the defect's charge goes from +3 to +2, then +1, then 0. (+3/+2) lies 1.17 eV above the valence-band top and 2.67 eV below the conduction-band bottom. (+2/+1) lies 3.10 eV above the valence-band top and 0.75 eV below the conduction-band bottom. (+1/0) is shallow: no deeper state of its electron was found, and a hydrogen-like model with a calculated band mass of 1 free-electron masses binds it by roughly 0.011 eV.", "Counting from the valence-band top, the study from r²SCAN's energies, in HSE06's gap of 3.1 eV, has (+3/+2) at 0.66 eV; (+2/+1) at 1.69 eV; (+1/0) shallow, about 0.011 eV from the conduction-band bottom by a hydrogen-like model. That puts (+3/+2) 2.40 eV and (+2/+1) 1.38 eV below HSE06's conduction-band bottom.", "At a charge of +3, with two unpaired electrons and 93% of the atoms' spin on one Co, it has 4 O at 1.81 Å, and one Pb atom has moved 1.2 Å away from it. At a charge of +2, with one unpaired electron and 90% of the atoms' spin on one Co, it has 4 O at 1.86 to 1.90 Å, and one Pb atom has moved 1.1 Å away from it. At a charge of +1, it has 4 O at 1.91 Å, and one Pb atom has moved 0.8 Å away from it.", "The defect's own relaxation in DD-RSH-CAM gained 0.18 eV at +4, 0.12 eV at +3, 0.12 eV at +2 and 0.05 eV at +1.", "At a charge of +3 the defect can capture an electron from the conduction-band bottom, which frees 2.67 eV. Its luminescence isn't settled, since its levels aren't, so these numbers are only for information. The atoms then move, by 2.2 amu^½ Å in mass-weighted distance, and give 0.82 eV to phonons, so the emission peaks at 1.85 eV. Of that relaxation, 0.32 eV is the correction for the cell's size, mostly for the ions' polarisation beyond it. The motion and its forces are only those within the cell. By the forces that set off that motion, the phonons' mean energy is 70 meV, and so the Huang–Rhys factor is 12. That makes the band 0.57 eV wide at half its height in the cold, and 0.60 eV at 300 K. The two states' parabolas cross 1.0 eV up, which is the classical barrier to capture without light. Any error in DD-RSH-CAM's gap passes into these energies.", "At a charge of +1 at least one starting structure didn't settle, or rearranged the whole cell, and is left out. Where Co has a partly filled d or f shell, its levels are less sure, since its starting structures and spins come from semilocal functionals, and a hybrid too can misplace such a shell. No run was made at a charge of 0, so a deeper state there isn't ruled out. No run was made at a negative charge, since the search stops where PBEsol shows no level of the defect's own for more electrons, so such a state isn't ruled out.", "No functional gave this defect settled charges or levels, so there are none to compare.", "The remaining notes are on the crystal's structure and ground state.", "Its cell's c ends 8% longer than in the measured structure from which it began, which is beyond the usual error."]}, "run_times": {"this_property": ["Our DFT code, r²SCAN DFPT permittivity and Born charges with their ground state (5 atoms, 150 k-points, further k-points of its own for the field's response): 5 s on 4 vCPUs (AMD EPYC).", "Our DFT code, RPA@r²SCAN dielectric matrix at one q-point with its ground state (5 atoms, 8 k-points, 594 empty bands, 150 eV screening cutoff): 3 s on 4 vCPUs (AMD EPYC).", "Our DFT code, DD-RSH-CAM single point (5 atoms, 180 k-points): 11 s on 16 vCPUs (AMD EPYC).", "Our DFT code, DD-RSH-CAM's screened stand-in single point with band energies (5 atoms, 180 k-points, bands at 2 k-points): 15 s on 16 vCPUs (AMD EPYC).", "Our DFT code, r²SCAN single point, 2 runs (5 atoms): 3 s (150 k-points) and 5 s (588 k-points) on 4 vCPUs (AMD EPYC).", "Our DFT code, HSE06 single point with band energies (5 atoms, 180 k-points, bands at 2 k-points): 19 s on 16 vCPUs (AMD EPYC).", "Our DFT code, r²SCAN single point with band energies (5 atoms, 256 k-points, bands at 4 k-points): 7 s on 4 vCPUs (Intel Xeon).", "Our DFT code, r²SCAN DFPT Γ-point phonons, permittivity and Born charges with their ground state (5 atoms, 150 k-points, further k-points of its own for the field's response): 19 s on 4 vCPUs (Intel Xeon 6975P-C).", "pydefect, finite-size charge corrections, 36 runs: 2 to 4 s each on 4 vCPUs, summing to 92 s.", "Its runs, timed or not, include those on the perfect crystal, and the semilocal search for the defect's structures."]}}